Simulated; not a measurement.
{"formula": "Rb3In3RhO8", "space_group": "R-3m", "property": "magnetic ground state among collinear orders", "method": {"name": "r²SCAN", "program": "dft", "known_error": "On insulators without a U in our tests, it told rightly whether a magnet has a net moment or is an antiferromagnet in 124 of 135, missed measured ordered moments by 0.4 μB on average, and gave an order to 9 of 22 that really have none. Its competing phases and elements may have used any of our builds. Put on one zero, their energies agreed within 0.13 meV per atom in nine of ten, but about one magnetic run in fifty ended in another state."}, "notes": ["The moments are spins alone, and a site's is that within a sphere whose radius is about 0.4 of its atom's shortest bond. That holds only a third to three quarters of a 4d or 5d ion's spin.", "A label such as O1 counts that element's sites, in the structure's order."], "caution": "Some of these results are doubtful; see the notes after them.", "values": {"magnetic_order": "ferromagnetic", "kind_of_order_is_decided_in_this_method": false, "net_moment_μB_per_formula_unit": 1.0, "magnetisation_T": 0.049, "site_moments_μB": {"Rh": 0.57, "O1": 0.03, "O2": 0.03}, "list_of_orders": [{"order": "spins opposed in none of the Rh–Rh pairs at 6.53 Å and all at 7.48 Å", "energy_meV_per_magnetic_atom": -0.2}, {"order": "spins opposed in 2/3 of the Rh–Rh pairs at 6.53 Å and 2/3 at 7.48 Å", "energy_meV_per_magnetic_atom": -0.1}, {"order": "spins opposed in 2/3 of the Rh–Rh pairs at 6.53 Å and 1/3 at 7.48 Å", "energy_meV_per_magnetic_atom": 0.0}, {"order": "parallel spins", "energy_meV_per_magnetic_atom": 0}]}, "structure": {"cell": {"a": 6.529, "c": 19.372}, "sites": [["Rb", "9d", 0.5, 0, 0.5], ["In", "9e", 0.5, 0, 0], ["Rh", "3a", 0, 0, 0], ["O", "6c", 0, 0, 0.2765], ["O", "18h", 0.155, 0.845, 0.0543]], "relaxed_in": "r²SCAN", "starting_structure": "a calculated one from the Alexandria database"}, "ground_state": {"method": "r²SCAN", "program": "dft", "energy_above_hull_meV_per_atom": 16}, "notes_on_the_results": {"notes": ["By their coarse meshes of k-points, the list's energies can be several meV off.", "The lowest orders that were compared lie within 1 meV per magnetic atom of each other, so in this method the crystal would order only below about 10 K, if at all, unless other pairs of spins couple more strongly.", "The magnetic order is undecided, since the lowest states are too close to rank with confidence. One of them has opposed spins and no net moment, and the values are for another.", "No state is clearly lower than this one, of those found from five collinear starts. The list's distances and energies, per Rh, are from rougher runs with fewer k-points, on the structure relaxed from parallel spins. With the full k-points, and relaxed only where that promised a gain, the best other state lies 0.2 meV per Rh lower. That is so slight that parallel spins are shown by convention. The gap depends on the order: in r²SCAN and on the same k-points, another state, with opposed spins and no net moment, has a gap that is 0.11 eV wider. The list leaves out the state without moments, which lies at +233.", "Without a U, the gap in r²SCAN of a compound with moments on an open d shell can be several times too narrow.", "The ground state leaves out spin–orbit coupling, which is strong on Rh, and can change or remove the moments, and with them the order and any gap."]}}